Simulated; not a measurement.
{"formula": "Sr2Pd4Sb3", "space_group": "Cmce", "property": "Mössbauer parameters", "of": {"nucleus": "121Sb"}, "method": {"name": "r²SCAN", "program": "dft", "known_error": "In our tests its isomer shifts missed 16 measured ones by 0.5 mm/s on average, and its quadrupole couplings missed 83 measured ones of various elements, three of them Sb's, by 10% in the median."}, "notes": ["The parameters are for atoms at rest. Velocities are for the γ ray of 37.13 keV. The coupling is eQVzz, for the ground level's tabulated quadrupole moment Q of −543 mb (Stone, IAEA, INDC(NDS)-0833, 2021). A site's number counts its element's sites in the structure's order.", "The isomer shift is against InSb, from the density at the nucleus by a straight line that is fitted to the measured shifts of 16 sites. In our tests that line put InSb itself at +0.47 mm/s, and not at zero. How well it ranks similar crystals hasn't been tested.", "Spin–orbit coupling is left out, which can move the gradients at and beside Sb. In our tests it moved some heavy elements' by next to nothing, and Bi's in Bi₂Se₃ by over half.", "Where the asymmetry is near 1, the signs and Vzz's axis say little."], "caution": "Some of these results are doubtful; see the notes after them.", "values": {"sites": {"Sb1": {"isomer_shift_mm_per_s": 2.11, "quadrupole_coupling_mm_per_s": -1.25, "Vzz_1e21_V_per_m2": 2.85, "asymmetry": 0.29, "Vzz_axis": "at 41° to its shortest bond (to Pd)"}, "Sb2": {"isomer_shift_mm_per_s": -0.48, "quadrupole_coupling_mm_per_s": 8.26, "Vzz_1e21_V_per_m2": -18.8, "asymmetry": 0.94, "Vzz_axis": "along b (towards a neighbouring Pd)"}}, "mean_isomer_shift_mm_per_s": 0.38}, "structure": {"cell": {"a": 6.422, "b": 16.404, "c": 7.554}, "sites": [["Sr", "8f", 0, 0.1025, 0.4124], ["Pd", "8e", 0.25, 0.4281, 0.25], ["Pd", "8f", 0, 0.1721, 0.0062], ["Sb", "4a", 0, 0, 0], ["Sb", "8e", 0.25, 0.2603, 0.25]], "relaxed_in": "r²SCAN", "starting_structure": "a calculated one from the Alexandria database"}, "ground_state": {"method": "r²SCAN", "program": "dft", "energy_above_hull_meV_per_atom": 79, "magnetic_order": "none"}, "notes_on_the_results": {"notes": ["At Sb1, a coarser mesh of k-points changes the quadrupole coupling by 0.10 mm/s.", "By Löwdin's projections, Sb1's valence shell holds 1.46 s and 3.63 p electrons, of which the p orbital along the axis of Vzz holds 1.18 electrons, and the two across it 1.22 each on average; Sb2's valence shell holds 1.59 s and 3.39 p electrons, of which the p orbital along the axis of Vzz holds 1.26 electrons, and the two across it 1.07 each on average. These counts move charge from anions to cations, so they compare only between sites with like neighbours, and to about 0.03 electron. In our tests an imbalance of under 0.2 electron followed the gradient poorly. In a few test crystals an s electron was worth about −19 mm/s of shift, and a p electron +1."]}, "run_times": {"this_property": ["r²SCAN single point with electric field gradients, 2 runs (18 atoms): 31 s (216 k-points) and 52 s (480 k-points) on 16 vCPUs (Intel Xeon).", "r²SCAN single point (18 atoms, 216 k-points): 35 s on 16 vCPUs (Intel Xeon).", "Together these used 31 vCPU-minutes."]}}